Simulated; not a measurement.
{"formula": "CaCoAgGe", "space_group": "P4/nmm", "property": "plasma frequency and Fermi velocity", "method": {"name": "r²SCAN", "program": "The DFT code and BoltzTraP2 26.3.1", "known_error": "In our tests on 28 metals, its plasma frequencies missed the measured ones by 13% in the median and were mostly too high, most of all in the magnets Fe and FeSn, at 1.7 and 2.6 times the measured."}, "notes": ["BoltzTraP2 interpolated the bands from 315 irreducible k-points. The sums over the Fermi surface are at 300 K, without spin–orbit coupling. The plasma frequency is Drude's, unscreened. All electrons are taken to have one mean free path λ, which isn't calculated. Correlations that make electrons heavier are left out.", "These are the figures of the magnetic order that is given, and can change much with that order.", "The remaining notes are on the crystal's structure and ground state.", "r²SCAN puts the magnetic metals Cr, Fe and Co too low in energy beside many of their compounds, so one that has been made can seem unstable, most of all where that element is among its competing phases."], "caution": "The crystal's structure or ground state is in some doubt; see the notes after the results.", "values": {"plasma_frequency_eV": 4.13, "rms_fermi_velocity_1e5_m_per_s": 5.0, "resistivity_times_mean_free_path_1e-16_ohm_m2": 15.8, "lowest_plasma_frequency_eV": 3.39, "highest_plasma_frequency_eV": 4.46, "resistivity_times_mean_free_path_along_best_axis_1e-16_ohm_m2": 14.0, "resistivity_times_mean_free_path_along_worst_axis_1e-16_ohm_m2": 21.4}, "structure": {"origin_choice": 2, "cell": {"a": 3.901, "c": 10.22}, "sites": [["Ca", "2c", 0.25, 0.25, 0.2471], ["Co", "2a", 0.75, 0.25, 0], ["Ag", "2b", 0.75, 0.25, 0.5], ["Ge", "2c", 0.25, 0.25, 0.8785]], "relaxed_in": "r²SCAN", "starting_structure": "a calculated one from the Alexandria database"}, "ground_state": {"method": "r²SCAN", "program": "dft", "energy_above_hull_meV_per_atom": 130, "magnetic_order": "antiferromagnetic", "kind_of_order_is_decided_in_this_method": false}, "notes_on_the_results": {"notes": ["The plasma frequency is 4.46 eV in the ab plane and 3.39 along c, with a root mean square of 4.13. On their own k-mesh, these sums have 0.51 states per eV and atom at the Fermi level.", "The resistivity times λ is 14.0 × 10⁻¹⁶ Ω m² in the ab plane and 21.4 along c, with a harmonic mean of 15.8.", "The remaining notes are on the crystal's structure and ground state.", "The magnetic order is undecided, since the lowest states are too close to rank with confidence. DFT often gives a metal weak moments that the real one lacks, so this one's may not be real."]}, "run_times": {"this_property": ["r²SCAN single point with band energies, 5 runs (8 atoms, 588 k-points, spin-polarised): from 23 s (bands at 56 k-points) to 3.2 min (bands at 320 k-points) on 16 vCPUs, summing to 6.9 min.", "BoltzTraP2, band interpolation and Boltzmann transport, 3 runs (8 atoms, 12 bands): from 9 s (56 irreducible k-points) to 12 s (315 irreducible k-points) on 4 vCPUs (Intel Xeon), summing to 31 s.", "Together these used 1.9 vCPU-hours."]}}